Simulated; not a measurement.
{"formula": "LaFeCoGe2", "space_group": "I-4m2", "property": "Bader charges", "method": {"name": "r²SCAN, with Bader's analysis of the density", "program": "our DFT code", "known_error": "In our tests on over 100 crystals, our DFT code's and VASP's mean charges of an element differed by 0.01 e in the median, and by about 0.3 e at most, in perchlorates, where our DFT code's match a calculation with all the electrons."}, "notes": ["A Bader charge is not an oxidation state: in a salt it's usually smaller, and in an alloy it also counts how the atoms share the space.", "Our own script averages the atoms' charges, and gives any maximum of the density on a bond between two like atoms of a non-metal or metalloid to those atoms.", "Electrons between the atoms, as in an electride, count as an atom's unless the density has a maximum there.", "The remaining notes are on the crystal's structure and ground state.", "r²SCAN puts the magnetic metals Cr, Fe and Co too low in energy beside many of their compounds, so one that has been made can seem unstable, most of all where that element is among its competing phases.", "r²SCAN can give a metal moments that are too large, or that the real one lacks, and can choose the wrong order."], "caution": "The crystal's structure or ground state is in some doubt; see the notes after the results.", "structure": {"cell": {"a": 4.151, "c": 10.388}, "sites": [["La", "2a", 0, 0, 0], ["Fe", "2c", 0, 0.5, 0.25], ["Co", "2d", 0, 0.5, 0.75], ["Ge", "4e", 0, 0, 0.3682]], "relaxed_in": "r²SCAN", "starting_structure": "a calculated one from the Alexandria database"}, "values": {"mean_charges_e": {"La": 1.52, "Fe": 0.15, "Co": -0.15, "Ge": -0.76}, "mean_basin_volumes_Å3": {"La": 21.3, "Fe": 13.8, "Co": 14.4, "Ge": 20.0}}, "ground_state": {"method": "r²SCAN", "program": "our DFT code", "energy_above_hull_meV_per_atom": 79, "magnetic_order": "antiferromagnetic"}, "notes_on_the_results": {"notes": ["The remaining notes are on the crystal's structure and ground state.", "In its magnetic order, a distortion strains the crystal by up to 0.8%, which is averaged out in the structure that is given."]}, "run_times": {"this_property": ["Our DFT code, r²SCAN single point with Bader charges (10 atoms, 560 k-points, spin-polarised): 80 s on 16 vCPUs (AMD EPYC)."]}}